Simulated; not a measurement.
{"material": "amorphous Sb₄₇Ge₁₅Te₃₈", "nominal_atomic_percent": {"Ge": 15.0, "Sb": 47.0, "Te": 38.0}, "how_its_cells_were_made": "A learned potential (a NEP) cooled 6 melts of about 100 atoms (starting temperature 1200 K) at 0.7 to 6.3 K/ps, under 0.3 GPa, and another, PET-MAD, annealed them. VASP, in r²SCAN+rVV10 without spin, then relaxed each glass's atoms and volume at 0 K. The melts were cooled under a load, which was chosen to bring six trial glasses near their measured densities. So fast a quench leaves more disorder than a real glass has, and the composition may really crystallise or unmix.", "cell": "Number 4 of 6. One cell's values scatter about the glass's.", "atoms_in_the_cell": {"Ge": 15, "Sb": 48, "Te": 39}, "structure": {"method": "A learned potential's quench, last relaxed in r²SCAN+rVV10 by our DFT code.", "cubic_cell_side_angstrom": 15.036, "positions_angstrom": {"Ge": [[11.11, 0.31, 14.47], [14.81, 14.44, 10.06], [8.07, 13.71, 8.45], [14.31, 10.24, 11.63], [0.66, 7.21, 14.26], [13.44, 13.22, 8.33], [13.56, 14.7, 6.23], [14.4, 14.19, 2.02], [6.05, 8.31, 9.68], [0.28, 2.8, 8.28], [4.65, 3.66, 0.22], [8.96, 8.2, 12.47], [11.99, 10.32, 10.83], [6.85, 9.15, 6.21], [13.74, 8.5, 13.34]], "Sb": [[0.89, 4.42, 6.12], [11.16, 11.78, 8.71], [8.72, 14.31, 14.86], [6.89, 2.95, 9.72], [12.51, 9.72, 7.11], [1.34, 0.67, 4.8], [12.81, 13.76, 13.15], [12.44, 3.5, 1.1], [0.85, 12.74, 11.93], [12.69, 2.61, 7.59], [10.52, 2.42, 4.46], [8.1, 10.78, 12.27], [8.7, 3.3, 13.14], [10.84, 11.32, 13.04], [7.98, 1.12, 3.95], [1.62, 0.44, 8.43], [2.42, 0.0, 12.98], [2.09, 0.57, 1.95], [8.1, 10.3, 2.87], [11.83, 10.57, 4.45], [11.46, 2.79, 13.51], [10.84, 1.71, 9.68], [2.37, 10.14, 13.46], [9.53, 13.7, 3.83], [13.81, 1.74, 11.11], [9.38, 4.19, 10.44], [12.57, 6.18, 12.55], [2.76, 7.49, 7.25], [2.54, 11.75, 9.8], [4.82, 11.1, 0.16], [1.57, 6.65, 3.39], [14.06, 9.68, 2.83], [4.94, 3.14, 3.75], [11.94, 5.3, 8.17], [3.65, 2.04, 6.09], [3.66, 11.25, 3.56], [11.82, 9.39, 15.03], [5.25, 14.57, 6.08], [5.15, 6.93, 13.87], [0.84, 3.76, 10.74], [5.96, 4.67, 7.52], [4.49, 10.62, 11.56], [5.52, 1.15, 0.1], [7.64, 0.58, 12.52], [11.78, 5.89, 4.28], [4.81, 0.44, 2.74], [0.9, 9.28, 9.7], [8.13, 1.77, 1.11]], "Te": [[14.79, 1.06, 13.73], [2.5, 8.12, 0.98], [2.9, 13.05, 5.63], [1.15, 9.22, 4.68], [9.19, 13.81, 10.94], [6.23, 12.44, 2.35], [6.17, 8.39, 3.77], [3.88, 4.39, 12.93], [2.23, 7.65, 12.08], [6.43, 5.45, 0.88], [6.94, 9.27, 15.01], [10.04, 4.53, 2.27], [4.47, 9.73, 7.4], [14.98, 11.14, 7.56], [2.15, 12.64, 1.61], [2.7, 3.76, 2.06], [8.08, 10.22, 9.49], [7.64, 6.97, 7.86], [8.48, 1.42, 7.94], [9.96, 7.21, 14.71], [14.62, 2.96, 4.15], [14.1, 6.02, 10.16], [7.09, 6.5, 11.72], [10.82, 14.79, 6.08], [14.15, 12.83, 4.36], [11.98, 0.7, 1.91], [10.21, 8.16, 4.81], [15.01, 4.73, 14.2], [5.43, 14.08, 8.85], [13.59, 12.26, 0.32], [3.92, 5.7, 9.18], [5.18, 12.96, 13.02], [3.09, 1.48, 10.68], [9.64, 4.53, 6.14], [13.54, 7.01, 2.13], [4.03, 6.3, 4.97], [8.27, 11.65, 5.47], [10.87, 7.85, 10.64], [13.99, 6.53, 6.55]]}}, "density": {"method": "The volume that VASP's r²SCAN+rVV10 gave after the learned potential's quench.", "known_error": "It was about 4% under the measured density in 32 chalcogenide glasses and films.", "g_per_cm3": 5.82}, "thermal_conductivity": {"method": "Calculated by the harmonic theory of Allen and Feldman, in r²SCAN+rVV10 without spin, by our plane-wave PAW DFT code. That relaxed the cell's atoms again at its volume, to 0.003 eV/Å, and found its force constants by perturbation theory, at 300 eV and Γ. They were interpolated to 4×4×4 wavevectors, with the long-ranged forces of the Born charges. A mode's diffusivity sums its couplings to the others by the heat flux, and we gave that sum's delta function a Gaussian's standard deviation of 0.28 meV, which is four spacings of the lower half of the modes. The modes have Bose–Einstein statistics, and the structure is frozen at every temperature. Anharmonicity, the long free paths of sound waves, any electrons' heat and a film's interfaces are left out.", "known_error": "It usually reads low, and it failed its check on changes. For about 35 chalcogenide glasses and films at room temperature, it gave a median of about 0.75 of the measured value, and 0.6 to 1.15 for eight in ten. Most bulk selenides read about 0.7, as did Ge₂Sb₂Te₅, the best-measured film, while one laboratory's films and two Te-rich glasses mostly read high. It followed the changes among bulk Ge–Ga–Se glasses, but among like tellurides it did worse than assuming none. Other temperatures are unchecked, and many such glasses soften or crystallise below 600 K.", "at_300_k_w_per_m_k": 0.139, "along_x_y_and_z_at_300_k_w_per_m_k": [0.134, 0.141, 0.142], "by_temperature_w_per_m_k": {"100 K": 0.131, "150 K": 0.136, "200 K": 0.138, "250 K": 0.138, "300 K": 0.139, "400 K": 0.139, "500 K": 0.14, "600 K": 0.14}}, "dielectric_response": {"method": "Perturbation theory in r²SCAN+rVV10 by our DFT code, on one shifted k-point, with the ions' part from the harmonic modes at Γ. One soft mode can dominate that part in a cell.", "known_error": "These weren't checked against measurements, and defect levels in a quenched cell's gap can inflate them. In 99 chalcogenide cells the electronic constant was a median 6% above that of a method in VASP, and the static one 9%. In this cell, the program warned that the k-points may be too few for this response.", "electronic_dielectric_constant": 22.1, "static_dielectric_constant": 44.7, "mean_born_charges_e": {"Ge": 1.35, "Sb": 1.37, "Te": -2.21}}, "notes_on_the_results": {"remarks": ["3 of the 6 melts showed Bragg peaks at first, and ended amorphous only when cooled again, faster."]}, "run_times": ["r²SCAN+rVV10 relaxation, perturbation theory with a field and Allen–Feldman sums in our DFT code (102 atoms): 3,201 s on 16 vCPUs (AMD EPYC)."]}